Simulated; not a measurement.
{"formula": "V5Cr4Fe", "space_group": "P4/mmm", "property": "plasma frequency and Fermi velocity", "method": {"name": "r²SCAN", "program": "The DFT code and BoltzTraP2 26.3.1", "known_error": "In our tests on 28 metals, its plasma frequencies missed the measured ones by 13% in the median and were mostly too high, most of all in the magnets Fe and FeSn, at 1.7 and 2.6 times the measured."}, "notes": ["BoltzTraP2 interpolated the bands from 2640 irreducible k-points. The sums over the Fermi surface are at 300 K, without spin–orbit coupling. The plasma frequency is Drude's, unscreened. All electrons are taken to have one mean free path λ, which isn't calculated. Correlations that make electrons heavier are left out.", "These are the figures of the magnetic order that is given, and can change much with that order.", "The remaining notes are on the crystal's structure and ground state.", "r²SCAN puts the magnetic metals Cr, Fe and Co too low in energy beside many of their compounds, so one that has been made can seem unstable, most of all where that element is among its competing phases.", "r²SCAN can give a metal moments that are too large, or that the real one lacks, and can choose the wrong order."], "structure": {"cell": {"a": 2.947, "c": 14.618}, "sites": [["V", "1a", 0, 0, 0], ["V", "2g", 0, 0, 0.2003], ["V", "2g", 0, 0, 0.4005], ["Cr", "2h", 0.5, 0.5, 0.1007], ["Cr", "2h", 0.5, 0.5, 0.3024], ["Fe", "1d", 0.5, 0.5, 0.5]], "relaxed_in": "r²SCAN", "starting_structure": "a calculated one from the Open Quantum Materials Database"}, "values": {"plasma_frequency_eV": 4.8, "rms_fermi_velocity_1e5_m_per_s": 3.94, "resistivity_times_mean_free_path_1e-16_ohm_m2": 9.31, "lowest_plasma_frequency_eV": 4.08, "highest_plasma_frequency_eV": 5.13, "resistivity_times_mean_free_path_along_best_axis_1e-16_ohm_m2": 8.01, "resistivity_times_mean_free_path_along_worst_axis_1e-16_ohm_m2": 13.8, "spin_polarisation_of_current_percent": -33}, "ground_state": {"method": "r²SCAN", "program": "dft", "energy_above_hull_meV_per_atom": 14, "magnetic_order": "ferrimagnetic"}, "notes_on_the_results": {"notes": ["The plasma frequency is 5.13 eV in the ab plane and 4.08 along c, with a root mean square of 4.80.", "The resistivity times λ is 8.01 × 10⁻¹⁶ Ω m² in the ab plane and 13.8 along c, with a harmonic mean of 9.31.", "The mean plasma frequency is 2.78 eV for the majority spin and 3.91 eV for the minority spin, which add in squares. In these sums the two spins have 0.13 and 0.59 states per eV and atom, with root-mean-square velocities of 5.38 and 3.54 × 10⁵ m/s. With one relaxation time, the current's spin polarisation is 33%, in favour of the minority spin."]}, "run_times": {"this_property": ["r²SCAN single point with band energies, 14 runs (10 atoms, 676 k-points, spin-polarised): from 18 s (bands at 77 k-points) to 42 s (bands at 528 k-points) on 16 vCPUs (AMD EPYC), summing to 7.5 min.", "BoltzTraP2, band interpolation and Boltzmann transport, 5 runs (10 atoms): from 8 s (18 bands, 77 irreducible k-points) to 70 s (19 bands, 2,640 irreducible k-points) on 4 vCPUs (AMD EPYC), summing to 1.9 min.", "Together these used 2.1 vCPU-hours."]}}